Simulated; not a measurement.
{"step": "Al(CH3CH(CH2)CH3)3* → Al(CH3CH(CH2)CH3)2* + CH3CH(CH2)CH3*", "covered_by": "Br*, 14 in the cell, or 6.9 a nm²", "abbreviations": {"CH3CH(CH2)CH3": "isobutyl, C4H9"}, "face": "Al₃Sc(111)", "about": "Part of a network of reactions for the thermal atomic layer deposition of Al3Sc on itself. The slab was cut from the crystal at rev-vdW-DF2's lattice (a = 4.094 Å), and is 7.3 Å thick, with its lowest 50% of atoms held and Al and Sc outermost. In rev-vdW-DF2 it had the lowest surface energy of 9 endings of 5 low-index faces that aren't polar, each in its smallest cell, at chemical potentials midway between those of the film's equilibria with its two neighbouring solids. In rev-vdW-DF2's tests of this slab with Cl, CO and an adatom, a finer k-mesh than the energies' moved an energy of adsorption by up to 0.03 eV (2.3%), a wider cell (where the site was the same) by 0.04 eV (2.8%), and more held layers by 0.11 eV (7.6%), where the percentages are of those energies' mean size.", "method": "Plane-wave PAW DFT in our DFT code. rev-vdW-DF2 made the structures and vibrations, from starts that learned potentials proposed, and r²SCAN+rVV10, optB88-vdW and RPBE are single points on those structures. optB88-vdW is close kin to rev-vdW-DF2, so their agreement shows little. RPBE has no dispersion, so it binds large fragments too weakly, to the slab and to each other. A star marks what is adsorbed. Energies are electronic, with no zero-point energy unless they say so. PET-MAD ran with D3 dispersion. The slab is Al84Sc28, with its lowest 56 atoms held, in a cell of 2.03 nm² by 27.5 Å, with a dipole correction. Its k-mesh is 2×2 shifted for structures and 2×2 shifted for energies, which are extrapolated from a Gaussian smearing of 0.2 eV. Each energy had a search for lower electronic states. rev-vdW-DF2's also tested for a magnet, and the other methods have spin only where it found one. In a bond or a structure the slab's atoms are marked (s) and the layer's (l), and z is from the slab's highest atom under the layer alone. Atoms count as bonded within 1.22 times the sum of their covalent radii plus 0.1 Å, and hollows of different stacking aren't told apart. Wavenumbers are with the slab held still, so by the reduced mass the stretch of a bond to one of its atoms is too low, by up to about half where that atom is much the lighter. The layer is held still too, so the stretch of a heavy atom's bond to one of its light atoms can be several times too low. The layer's copies are spectators, and whatever the equation names is added to them. Every structure has that same count, which stay whole on the slab but are arranged anew, and its energy is taken against the layer alone, as its own search arranged it, which needn't be the lowest way. What is added can squeeze the spectators into the rest of a small cell, which can cost more than on a wide face at this coverage. Only a metal atom that is added, bare or in a complex, may bond to spectators, and not if one of its ligands is their like. Any other bond to one counts as another species, and so as another step. Whether such a layer would form, or last at a process's temperature, isn't tested here. Each reactant and product is at its lowest found, in a cell of its own with the whole layer. But Al(CH3CH(CH2)CH3)3* was sought by landing the free molecule, so a lower form may lie behind a barrier. A path may pass through such a form, and the values still count from the given one.", "the_layer_alone_in_rev-vdW-DF2": {"copies_by_their_bonds": {"Br to 1 Al and 1 Sc": 10, "Br to 2 Al and 1 Sc": 4}}, "search": "The learned potential PET-MAD began 18 scans and 40 guesses with the bonds half made, tried tops in 112 further arrangements of the spectators, and refined the lowest. DFT tried 1 of its lowest paths, and a lower one may exist. Moves between sites, of the spectators too, are taken to be faster than the step.", "known_errors": ["Against 15 barriers of small molecules on Ru, Rh, Ir and NiAl, derived from measurements (three are those of functionals that match molecular beams, one of them RPBE), the mean absolute error was 0.41 eV (46% of the mean size) in rev-vdW-DF2, 0.50 (55%) in r²SCAN+rVV10, 0.35 (39%) in optB88-vdW and 0.16 (18%) in RPBE. On average rev-vdW-DF2 put the 7 from the gas 0.56 eV (77%) too low, the 5 splittings on the surface 0.29 eV (31%) too low and the 3 recombinations 0.28 eV (22%) too high. In rev-vdW-DF2, 29 differences between them of over 0.2 eV (0.87 on average) were 58% off, and 86% had the right sign. So rev-vdW-DF2 missed our pass mark (0.2 eV and 25%, with differences under 50% off and 85% right in sign). RPBE met it. Trends between faces are barely tested. No measured case had a halogen, a precursor or a large ligand, or was on Mo or a silicide.", "In all 26 whole reactions that were checked against tabulated enthalpies (of metal halides, carbonyls and RuO₄), all four methods put the way from the gaseous precursor to the film too far uphill, by a mean 1.6 to 1.9 eV a molecule (47% to 57% of the mean size). Their spread doesn't show this error, and how it's shared among the steps is unknown.", "That check is of clean faces. Among spectators only two values were checked, water's binding among O on Ru and CO's barrier to burning among O on Rh (with 0.44 of a layer, against the measured 0.5), and the mean absolute error was 0.18 eV (20% of the mean size) in rev-vdW-DF2, 0.33 (37%) in r²SCAN+rVV10, 0.18 (21%) in optB88-vdW and 0.27 (30%) in RPBE. These are too few for a pass.", "A lower arrangement may exist. A fragment that is no step's reactant has seldom had such a start.", "Of 161 random states and tops on covered faces, a search twice as long from another seed found one lower by over 0.1 eV for 29 (18%), by 1.12 eV at most, and only a higher one for 25. It found one for 1 of the 2 that had none.", "In 14 random cases with no spin in the narrower cells, VASP's r²SCAN+rVV10 gave the saddles' heights over their two ends within 0.008 eV of this program's on average (1.0% of their mean size), and 0.04 eV at worst."], "outcome": "The top is a saddle that was converged on DFT's forces, with a negative curvature along its mode. DFT relaxations from its two sides gave the structures before and after it. Those could stop at 0.05 eV/Å, so either may be a shelf and no true minimum.", "top_above_the_reactants_eV": {"covered": {"rev-vdW-DF2": 1.1, "r²SCAN+rVV10": 1.28, "optB88-vdW": 1.11, "RPBE": 1.67, "range": "0.57 eV, 44% of their mean size (0.18 eV without RPBE)"}, "clean": {"rev-vdW-DF2": 0.26, "r²SCAN+rVV10": 0.24, "optB88-vdW": 0.3, "RPBE": 0.31}}, "top_above_the_free_molecule_eV": {"covered": {"rev-vdW-DF2": 0.32, "r²SCAN+rVV10": 0.46, "optB88-vdW": 0.04, "RPBE": 2.3, "range": "2.26 eV, 290% of their mean size (0.42 eV without RPBE)", "signs": "agree"}, "clean": {"rev-vdW-DF2": -1.31, "r²SCAN+rVV10": -1.35, "optB88-vdW": -1.39, "RPBE": 0.68}}, "rise_of_the_top_from_the_clean_face_eV": {"rev-vdW-DF2": 1.63, "r²SCAN+rVV10": 1.81, "optB88-vdW": 1.43, "RPBE": 1.62, "range": "0.38 eV, 23% of their mean size (0.38 eV without RPBE)", "signs": "agree"}, "rates": {"about": "By transition-state theory, at kT/h over the highest in free energy of the top and the two sides, with no tunnelling, diffusion or count of equivalent paths. Where two fragments meet, a constant is per site, and is to be multiplied by both coverages. The adsorbate's atoms vibrate harmonically on a rigid slab, with imaginary modes and those under 50 cm⁻¹ raised to that, which understates the entropy of what is loosely bound. They leave out the layer's own vibrations and the entropy of its arrangements. The products apart have no energy here, so no rise to them is counted.", "°C": [200, 300, 400], "forward": {"rev-vdW-DF2_zero_point_change_to_the_top_eV": 0.01, "rev-vdW-DF2_prefactor_over_the_top_at_300_°C_per_s": "2.4e+11", "log10_rate_constant_per_s": {"rev-vdW-DF2": [-0.4, 1.7, 3.1], "r²SCAN+rVV10": [-2.3, 0.1, 1.8], "optB88-vdW": [-0.5, 1.6, 3.0], "RPBE": [-6.5, -3.4, -1.2], "range": [6.1, 5.1, 4.3], "range_without_RPBE": [1.9, 1.6, 1.3]}}, "from_the_gas": {"about": "Of an ideal gas that is trapped at every collision, and then either leaves or takes this step, on 15 sites a nm². It assumes a free way to where the path begins, which may be a ready hole in the layer, so the real chance may be orders of magnitude lower.", "collisions_per_site_and_s_at_10_Pa": [5700.0, 5200.0, 4800.0], "log10_chance_per_collision_if_the_way_in_is_free": {"rev-vdW-DF2": [-11.0, -10.2, -9.6], "r²SCAN+rVV10": [-12.5, -11.4, -10.6], "optB88-vdW": [-8.0, -7.7, -7.4], "RPBE": [-32.0, -27.5, -24.3], "range": [24.0, 19.8, 16.9], "range_without_RPBE": [4.5, 3.7, 3.2]}}}, "in_rev-vdW-DF2": {"apart": {"Al(CH3CH(CH2)CH3)3*": "it lies clear of the slab"}, "along_the_path": {"before": {"eV_against_the_top_on_the_structures_mesh": -0.78, "parting_Al1–C15_Å": 2.01, "bonded": "it lies clear of the slab; Al to a spectator's Br"}, "top": {"eV_against_the_top_on_the_structures_mesh": 0.0, "parting_Al1–C15_Å": 2.33, "bonded": "C to 1 Al; Al to a spectator's Br"}, "after": {"eV_against_the_top_on_the_structures_mesh": -0.27, "parting_Al1–C15_Å": 4.47, "bonded": "C to 1 Al; Al to a spectator's Br"}}, "at_the_top": {"bonds_to_the_slab_Å": {"C15–Al(s)": [2.37]}, "own_bonds_Å": {"Al1–C2": 1.98, "C2–C5": 1.54, "C5–C7": 1.53, "C5–C11": 1.53, "Al1–C15": 2.33, "C15–C18": 1.54, "C18–C20": 1.53, "C18–C24": 1.53, "Al1–C28": 1.98, "C28–C31": 1.54, "C31–C33": 1.53, "C31–C37": 1.53}, "bader_charge_e": 0.13, "bader_charges_e": {"Al1": 2.19, "C2": -0.68, "C5": 0.09, "C7": 0.02, "C11": 0.03, "C15": -0.77, "C18": 0.09, "C20": 0.02, "C24": 0.02, "C28": -0.67, "C31": 0.09, "C33": 0.03, "C37": 0.02}, "work_function_eV": {"the_layer_alone": 4.82, "with_it": 4.66}, "wavenumbers_cm-1": "339i 29 45 47 54 63 77 84 86 95 109 114 128 130 151 172 182 210 218 236 241 253 272 276 309 321 341 361 372 380 394 404 421 436 572 590 611 666 671 786 805 811 815 881 898 901 907 927 931 933 940 940 947 997 1011 1050 1056 1093 1141 1145 1149 1160 1162 1165 1189 1193 1296 1298 1304 1308 1311 1316 1325 1347 1347 1350 1366 1366 1376 1387 1389 1430 1430 1433 1437 1438 1439 1448 1449 1450 1452 1453 1454 2877 2880 2900 2909 2920 2921 2925 2927 2927 2933 2934 2939 2953 2970 2982 2985 2989 2990 2992 2997 2998 3000 3009 3010 3018 3037 3056", "to_the_nearest_spectators_Å": ["Al1–Br(l) 2.54", "H16–Br(l) 2.57", "H27–Br(l) 2.63"], "structure_Å": "Al1 0.00 0.00 4.21; C2 1.87 0.16 4.83; H3 2.54 0.05 3.96; H4 2.03 1.20 5.18; C5 2.35 -0.80 5.94; H6 1.68 -0.69 6.81; C7 2.30 -2.27 5.49; H8 1.28 -2.60 5.25; H9 2.92 -2.42 4.59; H10 2.69 -2.93 6.28; C11 3.77 -0.43 6.39; H12 3.82 0.61 6.74; H13 4.47 -0.54 5.55; H14 4.11 -1.09 7.20; C15 -0.64 1.80 2.87; H16 -1.44 1.06 2.70; H17 0.37 1.59 2.51; C18 -0.89 3.01 3.78; H19 -0.87 3.92 3.16; C20 0.19 3.23 4.85; H21 0.02 4.20 5.34; H22 0.16 2.46 5.63; H23 1.20 3.25 4.42; C24 -2.27 2.95 4.43; H25 -2.49 3.90 4.95; H26 -2.34 2.14 5.16; H27 -3.06 2.80 3.68; C28 -1.50 -0.40 5.44; H29 -2.48 -0.33 4.93; H30 -1.47 0.47 6.13; C31 -1.47 -1.68 6.30; H32 -0.44 -1.84 6.68; C33 -2.38 -1.52 7.53; H34 -2.36 -2.43 8.16; H35 -2.08 -0.67 8.15; H36 -3.42 -1.36 7.21; C37 -1.88 -2.91 5.50; H38 -1.23 -3.09 4.63; H39 -2.91 -2.79 5.12; H40 -1.87 -3.82 6.13; Al(s) -1.08 2.30 0.59; Br(l) 0.20 -1.89 2.52; Br(l) -3.48 -0.33 1.97; Br(l) -5.13 2.68 2.05"}}, "notes": ["Al(CH3CH(CH2)CH3)3* is bound differently on the clean face (Al to 1 Al and 1 Sc; C to 1 Sc; H to 1 Sc), so the two faces' values are of unlike states.", "The two faces' tops are bound in unlike ways, so their difference includes a change of path.", "In RPBE the reactant lies above the free molecule at this structure, so barriers and rates from that state mean little there."], "run_times": ["a search for a fragment's layers with the learned potential PET-MAD (140 atoms): 2,969 s on 16 vCPUs (Intel Xeon).", "anneals by molecular dynamics, and relaxations with a learned potential, and not DFT (126 atoms): 50 s on one shared H100.", "relaxations with a learned potential, and not DFT (126 atoms): 2 s on one shared H100.", "rev-vdW-DF2 relaxation of a slab in our DFT code, 5 runs (126 atoms): 61 to 196 s each on 16 vCPUs (AMD EPYC, Intel Xeon).", "rev-vdW-DF2 single point on a slab in our DFT code, with a search for lower electronic states, 4 runs (126 to 166 atoms): 50 to 371 s each on 16 vCPUs (AMD EPYC, Intel Xeon).", "a search for a fragment's poses with the learned potential PET-MAD (152 atoms): 2,147 s on 16 vCPUs (Intel Xeon).", "a search for a step's saddles with the learned potential PET-MAD, 2 runs (152 to 166 atoms): 3,283 to 3,710 s each on 16 vCPUs (AMD EPYC, Intel Xeon).", "a search for a fragment's poses among spectators with the learned potential PET-MAD (166 atoms): 1,839 s on 16 vCPUs (Intel Xeon).", "rev-vdW-DF2 search for a saddle and its ends in our DFT code, with the learned potential PET-MAD choosing the steps (166 atoms): 3,464 s on 16 vCPUs (AMD EPYC).", "r²SCAN+rVV10 single point on a slab in our DFT code, with a search for lower electronic states, 2 runs (126 to 166 atoms): 132 to 289 s each on 16 vCPUs (AMD EPYC, Intel Xeon).", "optB88-vdW single point on a slab in our DFT code, with a search for lower electronic states, 2 runs (126 to 166 atoms): 40 to 99 s each on 16 vCPUs (AMD EPYC, Intel Xeon).", "RPBE single point on a slab in our DFT code, with a search for lower electronic states, 2 runs (126 to 166 atoms): 28 to 62 s each on 16 vCPUs (AMD EPYC, Intel Xeon).", "rev-vdW-DF2 force constants of an adsorbate by finite differences in our DFT code, 7 runs (166 atoms): 626 to 3,295 s each on 16 vCPUs (AMD EPYC, Intel Xeon)."]}